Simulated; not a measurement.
{"formula": "Li4AgAl", "space_group": "Immm", "property": "optical response and colour of a metal", "method": {"name": "r²SCAN", "program": "dft", "known_error": "In our tests on 21 metals, its reflectance near 633 nm missed the measured one by 4 percentage points in the median, but by 19 to 28 in copper, TiN and AuAl₂, and in an earlier test by 38 in VN."}, "notes": ["The spectrum is that of independent particles, without local fields or spin–orbit coupling. The free electrons' damping isn't calculated, but taken as 0.1 eV. The transitions between bands are smeared by 0.1 eV, and their lifetimes, which would smooth peaks and dips, are left out.", "A reflectance is a flat surface's at normal incidence, and the colour is that of its mirror reflection in daylight. They and ε are means over polarisations. The film is free-standing and has that mean ε, and the sunlight is AM1.5G. The sphere is far smaller than the wavelength, and a value for a range is a mean over photon energy.", "The lowest plasmon is taken as the first energy at which ε₁ rises through zero with an ε₂ under 2, or under 5 if that zero is sharp. The strongest peak of energy loss can lie far higher. Over 8 eV ε₁ often grazes zero, so the plasmon can be many eV wide, and another zero could have counted. Its energy hasn't been tested against measurement."], "structure": {"cell": {"a": 4.566, "b": 5.306, "c": 7.914}, "sites": [["Li", "8l", 0, 0.2488, 0.3318], ["Ag", "2a", 0, 0, 0], ["Al", "2d", 0.5, 0, 0.5]], "relaxed_in": "r²SCAN", "starting_structure": "a calculated one from the Open Quantum Materials Database"}, "values": {"unscreened_plasma_energy_of_free_electrons_eV": 5.52, "least_unscreened_plasma_energy_over_polarisations_eV": 4.24, "polarisation_of_plasmon_and_onset": "along b", "lowest_plasmon_eV": 9.79, "interband_onset_eV": null, "reflectance_percent": {"450 nm": 65, "550 nm": 75, "633 nm": 76, "650 nm": 76}, "permittivity_at_633_nm": {"ε1": -13, "ε2": 8.7}, "interband_ε2": {"0.5 eV": 57, "0.75 eV": 65, "1 eV": 36, "1.25 eV": 18, "1.5 eV": 12, "2 eV": 7.9, "3 eV": 3.0, "5 eV": 3.4}, "plasmonic_quality_−ε1/ε2_at_633_nm": 1.5, "colour_CIELAB": {"L*": 89, "a*": -2, "b*": 8, "C*": 8}, "sunlight_absorbed_by_an_opaque_piece_percent": 24, "daylight_through_a_10_nm_film_percent": 45, "width_of_hyperbolic_range_eV": 0.0, "absorption_of_a_small_sphere_in_water_um2_per_um3": {"400 to 700 nm": 40, "700 to 1350 nm": 3.5}, "mean_interband_ε2_from_800_to_2500_nm": 37}, "ground_state": {"method": "r²SCAN", "program": "dft", "energy_above_hull_meV_per_atom": 0, "magnetic_order": "none"}, "notes_on_the_results": {"notes": ["The free electrons' plasma energy is 5.52 eV (5.4 along a, 6.7 along b and 4.2 along c). The plasmon is given for light polarised along b, where the crystal conducts best. With the transitions between bands, the lowest plasmon lies at 9.79 eV, where that polarisation's ε₁ rises through zero and ε₂, with the free electrons' part, is 0.55.", "Up to 8 eV, the mean ε₂ of the transitions between bands has local peaks of 63 at 0.7 eV and 5.5 at 4.0 eV. For light polarised along b, the ε₂ of the transitions between bands is already over 1 at 0.3 eV, the lowest energy that is looked at, so no onset is given. A clear window, in which it stays under 1 just above the plasmon, is looked for only where the plasmon lies under 5 eV.", "At 633 nm, by axis, ε is −9.6 + 8.0i along a, −18 + 10i along b and −13 + 7.7i along c. Depending on the polarisation, it reflects 70% along a, 80% along b and 77% along c, a contrast of 10 points.", "Between 0.5 and 5 eV, a small sphere of it in water absorbs with its most prominent peak at 2.82 eV, where its cross-section for each volume is 82 μm² per μm³ and ε is −3.6 + 2.4i for the polarisation that absorbs most. By 5 eV that cross-section has risen further, to 127. The sphere's plasmon needs ε₁ near −3.5 and a small ε₂.", "From 3.08 eV to 4.25 eV, ε₁ is negative for one polarisation and positive for another. But to count as hyperbolic it has to be larger in size than ε₂ in both, and no such range is 0.05 eV wide. Within that stretch it comes nearest at 3.64 eV, where ε is 1.3 + 6.3i along a, −5.2 + 3.2i along b and 1.2 + 4.5i along c."]}, "run_times": {"this_property": ["r²SCAN single point with independent-particle optics (6 atoms, 600 k-points, 49 bands, k·p interpolation between the k-points): 56 s on 4 vCPUs (Intel Xeon)."]}}